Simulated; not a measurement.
{"molecule": "Rh(NO)", "what": "The cross section and rate for the ionisation of nitrosylrhodium by electrons, with its polarisability, in the gas", "formula": "NORh", "ligands": {"NO": "nitrosyl"}, "about": "Each species is calculated as one molecule in vacuum, in its lowest form found. Molecules are chosen to fill series, and some have never been made.", "series": ["The ions of M(NO), in the gas", "The ions of RhL (L neutral), in the gas", "The ions of Rh(CO)ₙ(NO), in the gas"], "method": {"structure": "The lowest form found of the neutral, a singlet, from starts that the learned potential OrbMol-v2 proposed. It was relaxed in ωB97X-D3(BJ), in PySCF.", "cross_section": "The binary-encounter-Bethe (BEB) model of Kim and Rudd (Phys. Rev. A 50, 3954), a formula with no fitted constant, on the binding and kinetic energies of Hartree–Fock orbitals from PySCF 2.15.1. Those are in def2-TZVP. The level with the largest share (64%) of the orbital that ωB97X-D3(BJ)'s ion lacks is moved to ωB97M-V's vertical ionisation energy, as is any that lies above that, and the others keep Hartree–Fock's energies, which are often too deep. The rates depend strongly on those levels, so they're rougher than the peak. It's the total over all the ions that a collision gives, but leaves out excitation followed by autoionisation. Orbitals of like energies are listed together. Atoms beyond Ne have that basis uncontracted, and SBKJC core potentials, after Huo and Kim (Chem. Phys. Lett. 319, 576). Ionisation from those cores is left out.", "on_G₀W₀'s_levels": "The same sum, on ωB97X-D3(BJ)'s orbitals in that basis, with their binding energies from PySCF's G₀W₀ (density-fitted, by analytic continuation), and with no level moved. Each estimates a band of the photoelectron spectrum, without spin–orbit coupling, though beyond about 20 eV a real band often breaks up into satellites. Levels that DFT puts deeper than 40 eV only keep DFT's energies, and are marked so. A level's make-up is Löwdin's, in the free atoms' orbitals.", "dipole_and_polarisability": "ωB97M-V without its VV10 term, in PySCF, with all electrons in x2c-TZVPPall and diffuse functions. The polarisability is the electronic part alone, from the dipole in small static fields."}, "checks_against_measurements": ["On 1 measured peak cross section of a transition metal's compound, BEB on Hartree–Fock's levels is off by 0.30 Å² (2.0%), but that is too few to judge. BEB on G₀W₀'s levels is off by 9.7%.", "The rates, and the cross sections away from the peak, aren't checked.", "On 23 measured first photoelectron bands of transition metals' compounds (mostly closed shells), G₀W₀ is off by a mean of 0.25 eV (2.6%) and at most 0.7 eV, which passes the limit of 5% that was set beforehand. Their deeper levels aren't checked.", "On 16 measured polarisabilities (of hydrides, halides, three metallocenes and OsO4), ωB97M-V is off by a mean of 0.31 Å³ (3.6%), which passes the limit of 6% that was set beforehand, as do its trends. It had no case like this one, so this counts as unchecked."], "doubts": ["Some of these results are doubtful; see the notes after them."], "vertical_ionisation_energy_eV": {"ωB97M-V": 8.0, "PBE0-D3(BJ)": 8.07, "r²SCAN-D4": 8.18, "B2GP-PLYP-D3(BJ)": 9.27, "CCSD(T)": 8.28}, "Hartree–Fock_orbitals_[binding_eV,kinetic_eV,electrons]": [[8.5, 62.0, 2, "moved to the ionisation energy"], [9.9, 70.7, 4], [10.4, 70.9, 4], [17.4, 51.6, 2], [18.3, 54.0, 2], [19.3, 68.0, 2], [25.3, 74.8, 2], [42.1, 75.6, 2], [63.1, 64.3, 6], [100.3, 42.9, 2], [427.9, 602.3, 2], [561.2, 794.5, 2]], "BEB_cross_section_Å²": {"8 eV": 0.000226, "10 eV": 0.301, "12 eV": 1.14, "15 eV": 2.38, "20 eV": 4.07, "30 eV": 6.55, "50 eV": 8.66, "70 eV": 9.25, "100 eV": 9.24, "200 eV": 7.75, "500 eV": 4.79, "1000 eV": 2.97}, "its_peak": {"eV": 82, "Å²": 9.33}, "BEB_rate_coefficient_for_Maxwellian_electrons_m³_per_s": {"kT = 2 eV": {"value": 5.4e-16, "with_the_methods'_highest_and_lowest_ionisation_energies": [3.7e-16, 5.4e-16]}, "kT = 3 eV": {"value": 3.3e-15, "with_the_methods'_highest_and_lowest_ionisation_energies": [2.6e-15, 3.3e-15]}, "kT = 5 eV": {"value": 1.7e-14, "with_the_methods'_highest_and_lowest_ionisation_energies": [1.4e-14, 1.7e-14]}, "kT = 10 eV": {"value": 7.2e-14, "with_the_methods'_highest_and_lowest_ionisation_energies": [6.6e-14, 7.2e-14]}}, "on_G₀W₀'s_levels": {"G₀W₀_levels_[binding_eV,kinetic_eV,electrons,make-up]": [[8.0, 60.9, 2, "65% Rh 4d"], [8.0, 71.6, 4, "100% Rh 4d"], [9.5, 69.1, 4, "65% Rh 4d, 28% O 2p"], [16.2, 54.5, 4, "48% O 2p, 43% N 2p"], [17.2, 68.6, 2, "44% O 2p, 23% N 2p"], [21.9, 76.4, 2, "37% N 2s, 22% O 2s"], [35.9, 76.9, 2, "46% O 2s, 26% N 2s"], [54.9, 65.1, 4, "100% Rh 4p", "DFT's"], [56.3, 64.1, 2, "97% Rh 4p", "DFT's"], [88.6, 43.6, 2, "98% Rh 4s", "DFT's"], [396.5, 601.5, 2, "100% N 1s", "DFT's"], [525.0, 793.7, 2, "100% O 1s", "DFT's"]], "BEB_cross_section_Å²": {"8 eV": 0.00686, "10 eV": 0.891, "12 eV": 2.03, "15 eV": 3.5, "20 eV": 5.58, "30 eV": 8.37, "50 eV": 10.6, "70 eV": 11.2, "100 eV": 11.0, "200 eV": 9.08, "500 eV": 5.55, "1000 eV": 3.41}, "its_peak": {"eV": 78, "Å²": 11.2}, "BEB_rate_coefficient_for_Maxwellian_electrons_m³_per_s": {"kT = 2 eV": 9.9e-16, "kT = 3 eV": 5.4e-15, "kT = 5 eV": 2.4e-14, "kT = 10 eV": 9.5e-14}, "agreement": "Its first level, at 7.96 eV, is 1% below ωB97M-V's vertical ionisation energy without its spin–orbit shift. Its peak is 20% above that on Hartree–Fock's levels, and its rate at kT = 3 eV is 63% above theirs."}, "in_ωB97M-V": {"dipole_moment_D": 3.17, "mean_polarisability_Å³": 7.01}, "atoms_in_ωB97X-D3(BJ)_Å": "Rh 0.000 0.000 0.000; N -1.085 -1.163 -0.569; O -1.631 -2.178 -0.461", "notes_on_the_results": {"doubts": ["The double hybrid lies 1.10 eV outside the other functionals' range for the vertical ionisation energy. Either side may be wrong, as where one determinant describes a species badly.", "In the reference determinant of B2GP-PLYP-D3(BJ), Rh(NO)⁺ at the neutral's structure is a mixture of spins (⟨S²⟩ is 1.26, against 0.75 for a pure doublet), which makes B2GP-PLYP-D3(BJ) less sure.", "In B2GP-PLYP-D3(BJ), Rh(NO)⁺ at the neutral's structure slid away from the electronic state that it started in."]}, "run_times": ["ωB97X-D3(BJ) relaxations of a neutral species, with its vibrations, and its single points in four functionals and with spin–orbit coupling, and its ions at that structure, its Hartree–Fock orbitals and its dipole in small fields, in PySCF (3 atoms): 423 s on 4 vCPUs (AMD EPYC).", "a repeat of a neutral's Hartree–Fock orbitals, in PySCF (3 atoms): 9 s on 16 vCPUs (AMD EPYC).", "ωB97X-D3(BJ) single points of a neutral and its cation, with the neutral's Hartree–Fock orbitals and G0W0 levels, in PySCF (3 atoms): 15 s on 4 vCPUs (AMD EPYC)."]}